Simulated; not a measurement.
{"formula": "Ti3ZnGa2", "space_group": "P4/mmm", "property": "orbital make-up of the electronic states", "method": {"name": "r²SCAN, with Löwdin's projections of the states", "program": "our DFT code", "known_error": "In our tests on 61 crystals, our DFT code and VASP agreed within 0.05 eV on a centre and 1 point on a share nine times in ten, but another choice of orbitals often changes a share by 10 to 60% of itself, and typically moves a centre by 0.1 eV, or by 0.3 for an early metal's d and 0.7 for a metal's p."}, "notes": ["Our DFT code projects the states on free atoms' orbitals, made orthogonal by Löwdin's method, and our own script averages over energy, so counts and shares are approximate.", "A shell's centre is the mean energy of the middle 80% of its filled states, over all its element's atoms, and its marks are the means around their 10% and 90% points. Its count includes its share of the bonds, so a formally empty shell has one too.", "In our tests against measurement (in arXiv:1505.05245 and arXiv:2007.11150), r²SCAN put the d states of Zn and Cd 1.6 to 3.2 eV too high.", "Energies are from the Fermi level, and states are counted down to −17 eV. A shell may have gaps between its marks, so its centre is a mean and needn't be a level. Weight in a distant band can pull a mark far out, and the centre too.", "Densities of states are of both spins, and are converged to about 5%, except beside narrow peaks and in dips. Those at the Fermi level are averaged over about 0.1 eV, so beside a steep edge they take in its tail.", "The rest of the states lies in shells that aren't named, such as most elements' outer s, or in no orbital, as between the atoms. Most metals' empty p shells aren't projected on, so their neighbours' counts and shares take in part of that weight.", "The remaining notes are on the crystal's structure and ground state.", "r²SCAN can give a metal moments that are too large, or that the real one lacks, and can choose the wrong order."], "caution": "The crystal's structure or ground state is in some doubt; see the notes after the results.", "structure": {"cell": {"a": 2.799, "c": 11.864}, "sites": [["Ti", "1a", 0, 0, 0], ["Ti", "2g", 0, 0, 0.3342], ["Zn", "1d", 0.5, 0.5, 0.5], ["Ga", "2h", 0.5, 0.5, 0.1662]], "relaxed_in": "r²SCAN", "starting_structure": "a calculated one from the Alexandria database"}, "values": {"filled_shells": {"Ti 3d": {"electrons_per_atom": 3.0, "centre_eV": -1.66, "lower_mark_eV": -4.5, "upper_mark_eV": -0.4}, "Zn 3d": {"electrons_per_atom": 9.9, "centre_eV": -7.28, "lower_mark_eV": -7.6, "upper_mark_eV": -7.0}, "Ga 4s": {"electrons_per_atom": 1.1, "centre_eV": -7.05, "lower_mark_eV": -9.7, "upper_mark_eV": -3.4}, "Ga 4p": {"electrons_per_atom": 2.5, "centre_eV": -3.34, "lower_mark_eV": -7.7, "upper_mark_eV": -1.1}}, "states_at_the_fermi_level_per_eV_per_atom": 0.45, "mean_states_per_eV_per_atom_in_ranges_from_the_fermi_level": {"−1.5 to 0 eV": 0.66, "−0.3 to 0 eV": 0.49, "0 to 0.3 eV": 0.48, "0 to 1.5 eV": 0.75}, "shares_at_the_fermi_level_percent": {"Ti 3d": 80, "Ga 4p": 10, "Ga 4s": 1, "the rest": 9}, "states_at_the_fermi_level_per_eV_per_atom_of_its_element": {"Ti 3d": 0.71, "Zn 3d": 0.013, "Ga 4s": 0.011, "Ga 4p": 0.14}}, "ground_state": {"method": "r²SCAN", "program": "our DFT code", "energy_above_hull_meV_per_atom": 24, "magnetic_order": "antiferromagnetic", "kind_of_order_is_decided_in_this_method": false}, "notes_on_the_results": {"notes": ["Within 1.5 eV of the Fermi level the density of states, per eV and atom and averaged over about 0.1 eV, is highest (1.18) at the upper end of that range. Within 1.5 eV of the Fermi level it is lowest (0.45) at the Fermi level.", "The remaining notes are on the crystal's structure and ground state.", "The magnetic order is undecided, since the lowest states are too close to rank with confidence."]}, "run_times": {"this_property": ["Our DFT code, r²SCAN single point with density of states, 3 runs (12 atoms, 1,587-point k-mesh for the density of states, spin-polarised): from 44 s (1,083 k-points) to 2.2 min (507 k-points) on 16 vCPUs (AMD EPYC), summing to 3.9 min."]}}